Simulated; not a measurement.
{"subject": "A step of wet etching: the Si–N bond of SiF₃–N(SiH₃)₂, attacked in water by H₃PO₄, with 6 further water molecules", "context": "The cluster is a free molecule that stands for one site of silicon nitride, with no lattice to hold it. The etchant is met in hot phosphoric acid. Clusters and etchants are crossed systematically, so this needn't be a workable etch, and one step's rate isn't a film's etch rate.", "cluster_smiles": "F[Si:1](F)(F)[N:2]([SiH3])[SiH3]", "etchant_smiles": "[OH:3]P(O)(O)=O", "numbered_atoms": "1 is the centre, 2 leaves it, and 3 or an atom like it attacks. Protons on N, O, S and halogens are free to move, so the names are of the starting forms.", "total_charge": 0, "method": {"search": "A learned potential (OrbMol-v2), with a correction for the solvent that we fitted to DFT, searched at random for the complexes, intermediates and saddles, with protons passing directly or by way of the other molecules. It kept only paths on which the named etchant breaks the named bond, though a water may bind the centre too, and which leave the cluster's other bonds whole. So an attack by another of the molecules, on another bond or on a capping group may be faster. Most of that search ran on a quicker network that we taught to copy the potential, which then refined the lowest. All structures are closed shells, so no path by way of radicals, or of the solid's own electrons and holes, was searched.", "structures_and_vibrations": "B3LYP-D4 in PySCF, in a C-PCM continuum of water with SMD's radii (but at least 2 Å for metals), then converged the lowest candidates, followed each saddle downhill to both its ends by relaxations in short steps, and gave the vibrations, by differences of its forces. Its basis is def2-SVP on H to F, and def2-TZVP on heavier atoms without the main groups' f functions, with diffuse functions on N, chalcogens and halogens. Every structure, vibration and energy here is from DFT or beyond. ", "energies": "Final energies are single points by PySCF, in the def2-TZVPD basis with density fitting, in SMD's continuum of water at 25 °C, with SMD18's radii for Br and I and at least 2 Å for each metal. Elements past Kr have def2's scalar-relativistic core potentials, and there is no other relativity, no spin–orbit coupling and no counterpoise correction. The second continuum is C-PCM, with 1.2 times the van der Waals radii (1.32 Å for H, and at least 2.4 Å for metals) and no surface tensions. The values in a vacuum are on the same structures. There most ions with two or more negative charges don't bind their last electrons, which only the basis holds in. CCSD(T) is a composite estimate of its basis limit in a vacuum, with ωB97M-V's solvation energy added: Hartree–Fock in quadruple zeta, MP2's correlation extrapolated from triple and quadruple zeta (both by PySCF), and Psi4's DLPNO-CCSD(T) less its local MP2 in triple zeta, with its normal cut-offs, but for a tight one on pairs and looser ones on triples. The bases are jun-cc-pV(n+d)Z for H, B to F and Al to Cl, cc-pwCVnZ for the d block, and aug-cc-pwCVnZ less its highest diffuse shell for the heavier p block, with core potentials from Cu on. The d block's outer cores and the heavier p block's d shells are correlated, and other cores are frozen. On 14 small reactions of ours, the local approximation was 0.014 eV (0.6% of their mean size) from canonical CCSD(T) on average, and at most 0.04 eV (3%), and bound every complex a little too weakly.", "charges_and_bond_orders": "Charges, Wiberg's bond orders (both in intrinsic atomic orbitals) and frontier levels are ωB97M-V's in SMD. Atoms are numbered by their lines in that point's own structure, and angles are in degrees.", "free_energies": "A free energy adds to each method's energy the zero-point and thermal terms of a rigid rotor and harmonic oscillator, with Grimme's free-rotor entropy for soft modes, at 1 mol/L. Each state is the lowest arrangement that was found for it, with no symmetry number or entropy of conformers, so values are for one bond. Changes of conformer and of hydrogen bonds, the moves of protons away from an intermediate's centre or within the reactants' and products' complexes, and a metal's uptake of water are all taken to be fast.", "barriers_and_rates": "The barrier is the largest rise in free energy along the path, from the separate reactants, their complex, or any intermediate that is reached before that rise's top. B3LYP-D4, with estimated thermal terms, judges which minima off the path are so reached. But where such a minimum seemed deep enough to raise the barrier, and its way in lay within about 30 kJ/mol of that top, ωB97M-V at 25 °C settles it for all methods. Every method's barrier is along the path that is lowest by ωB97M-V, which needn't be its own lowest. Rates are Eyring's, with no tunnelling or recrossing. The continuum is that of pure water at 25 °C at every temperature, which is a rough stand-in for a hot or concentrated bath, and its own entropy is counted in the energy. Bringing molecules together costs a gas's entropy here, so a barrier from the separate reactants probably grows too fast with temperature, by roughly 15 kJ/mol in 100 K, and these rates give no reliable activation energy."}, "known_errors": "These calculations missed their check against measurements, in every method. On 31 measured rates of molecules in water, ωB97M-V's barriers are 13 kJ/mol (17%) off on average, which is over a hundredfold in rate. It orders 49 of 53 clearly different pairs of molecules' rates rightly, but its differences are about as far off as the measured ones are large. Against 19 etch rates of Si, Ge and their compounds, each taken as one site's barrier, it's 27 kJ/mol (30%) off, and orders only 16 of 21 clear pairs rightly, so it doesn't predict selectivities. Its 22 activation energies are 30 kJ/mol (51%) too low on average. No molecule tested an oxidation, fluoride's attack on Si, or any bond of Si or Ge but Si–O, and nothing tested HfO₂, ZrO₂, a low-k film or any III–V compound but AlN. For Si–N bonds, ωB97M-V's barriers are 38 kJ/mol (40%) too low on average against six etch rates of silicon nitride, and they wrongly make it faster than silica in dilute HF. In our own tests, three new searches in place of the one, with an earlier and less thorough way of following them up, moved 102 barriers by 4 kJ/mol (6%) on average, 13 of them by over 10, and by at most 26. Converging and vibrating the structures again in a triple-zeta basis on every atom moved 21 smaller cases' barriers by 1.2 kJ/mol (1.4%) on average, and by at most 4. The forces leave out the grid's response. Adding it, on a finer grid, moved 34 structures' free energies by 0.3 kJ/mol on average (0.4% of a typical barrier), and by at most 3.", "separate_reactants": {"about": "The zero of every level is the cluster alone at 1 mol/L, and the etchant together with its waters at 1 mol/L, each in the continuum.", "cluster": {"centre": "Si2", "centre's_charge": 2.08, "centre's_neighbours": [{"atoms": "Si2–N5", "group": "N(Si)(Si), which leaves", "length_ang": 1.675, "bond_order": 0.83, "charge": -1.36, "hydrogen_bonds_accepted": 0}, {"atoms": "Si2–F1", "group": "F", "length_ang": 1.591, "bond_order": 0.66, "charge": -0.56, "hydrogen_bonds_accepted": 0, "angle_from_the_leaving_atom": 114}, {"atoms": "Si2–F3", "group": "F", "length_ang": 1.592, "bond_order": 0.65, "charge": -0.56, "hydrogen_bonds_accepted": 0, "angle_from_the_leaving_atom": 110}, {"atoms": "Si2–F4", "group": "F", "length_ang": 1.592, "bond_order": 0.66, "charge": -0.56, "hydrogen_bonds_accepted": 0, "angle_from_the_leaving_atom": 114}], "highest_filled_eV": -10.519, "lowest_empty_eV": 0.73}, "etchant_with_its_waters": {"molecules": "H₃PO₄ + 6 H₂O", "highest_filled_eV": -11.023}}, "mechanism": "associative: the centre takes a new group, and the bond breaks afterwards", "lowest_path_found": [{"point": "the reactants' complex", "molecules": "Si₃H₆NF₃ + H₃PO₄ + 6 H₂O", "free_energy_at_25_C_kJ_per_mol": {"ωB97M-V": 25.4, "PBE0-D3(BJ)": 33.1, "r²SCAN-D4": 27.7, "LC-ωPBE-D3(BJ)": 29.5, "ωB97M-V in C-PCM": 38.8}, "energy_without_thermal_terms_by_ωB97M-V_kJ_per_mol": -41.3, "centre": "Si2", "centre's_charge": 2.03, "centre's_neighbours": [{"atoms": "Si2–N5", "group": "N(Si)(Si), which leaves", "length_ang": 1.684, "bond_order": 0.82, "charge": -1.34, "hydrogen_bonds_accepted": 0}, {"atoms": "Si2–F1", "group": "F", "length_ang": 1.613, "bond_order": 0.62, "charge": -0.58, "hydrogen_bonds_accepted": 0, "angle_from_the_leaving_atom": 106}, {"atoms": "Si2–F3", "group": "F", "length_ang": 1.593, "bond_order": 0.65, "charge": -0.56, "hydrogen_bonds_accepted": 0, "angle_from_the_leaving_atom": 119}, {"atoms": "Si2–F4", "group": "F", "length_ang": 1.59, "bond_order": 0.66, "charge": -0.56, "hydrogen_bonds_accepted": 0, "angle_from_the_leaving_atom": 116}], "imaginary_modes_counted_as_real_per_cm": ["18i"]}, {"point": "saddle 1", "what": "Between the two ends of its descents, Si2–O12 forms and H27 moves from O11 to O14.", "unstable_mode_per_cm": "74i", "that_mode_mostly_changes": ["Si2–O12"], "free_energy_at_25_C_kJ_per_mol": {"ωB97M-V": 30.3, "PBE0-D3(BJ)": 38.3, "r²SCAN-D4": 33.2, "LC-ωPBE-D3(BJ)": 32.4, "ωB97M-V in C-PCM": 42.3}, "energy_without_thermal_terms_by_ωB97M-V_kJ_per_mol": -33.6, "centre": "Si2", "centre's_charge": 2.02, "centre's_neighbours": [{"atoms": "Si2–N5", "group": "N(Si)(Si), which leaves", "length_ang": 1.688, "bond_order": 0.81, "charge": -1.34, "hydrogen_bonds_accepted": 0}, {"atoms": "Si2–F1", "group": "F", "length_ang": 1.624, "bond_order": 0.6, "charge": -0.59, "hydrogen_bonds_accepted": 0, "angle_from_the_leaving_atom": 104}, {"atoms": "Si2–F3", "group": "F", "length_ang": 1.594, "bond_order": 0.65, "charge": -0.56, "hydrogen_bonds_accepted": 0, "angle_from_the_leaving_atom": 118}, {"atoms": "Si2–F4", "group": "F", "length_ang": 1.601, "bond_order": 0.64, "charge": -0.56, "hydrogen_bonds_accepted": 0, "angle_from_the_leaving_atom": 120}, {"atoms": "Si2–O12", "group": "O(P)", "length_ang": 2.439, "bond_order": 0.15, "charge": -0.99, "hydrogen_bonds_accepted": 1, "angle_from_the_leaving_atom": 83}], "other_changing_bonds": [{"atoms": "O11–H27", "length_ang": 1.04, "bond_order": 0.62}, {"atoms": "O14–H27", "length_ang": 1.493, "bond_order": 0.21}]}, {"point": "intermediate 1", "what": "an adduct", "molecules": "Si₃H₈PNO₄F₃⁻ + H₃O⁺ + 5 H₂O", "free_energy_at_25_C_kJ_per_mol": {"ωB97M-V": 4.0, "PBE0-D3(BJ)": 6.7, "r²SCAN-D4": 0.2, "LC-ωPBE-D3(BJ)": 0.8, "ωB97M-V in C-PCM": 28.2}, "energy_without_thermal_terms_by_ωB97M-V_kJ_per_mol": -76.2, "centre": "Si2", "centre's_charge": 1.95, "centre's_neighbours": [{"atoms": "Si2–N5", "group": "N(Si)(Si), which leaves", "length_ang": 1.735, "bond_order": 0.74, "charge": -1.33, "hydrogen_bonds_accepted": 0}, {"atoms": "Si2–F1", "group": "F", "length_ang": 1.7, "bond_order": 0.5, "charge": -0.62, "hydrogen_bonds_accepted": 0, "angle_from_the_leaving_atom": 92}, {"atoms": "Si2–F3", "group": "F", "length_ang": 1.638, "bond_order": 0.6, "charge": -0.59, "hydrogen_bonds_accepted": 0, "angle_from_the_leaving_atom": 123}, {"atoms": "Si2–F4", "group": "F", "length_ang": 1.729, "bond_order": 0.46, "charge": -0.6, "hydrogen_bonds_accepted": 1, "angle_from_the_leaving_atom": 91}, {"atoms": "Si2–O12", "group": "O(P)", "length_ang": 1.688, "bond_order": 0.61, "charge": -0.97, "hydrogen_bonds_accepted": 0, "angle_from_the_leaving_atom": 121}]}, {"point": "saddle 2", "what": "Between the two ends of its descents, H28 moves from O13 to N5.", "unstable_mode_per_cm": "932i", "that_mode_mostly_changes": ["O13–H28", "N5–H28"], "free_energy_at_25_C_kJ_per_mol": {"ωB97M-V": 36.7, "PBE0-D3(BJ)": 34.7, "r²SCAN-D4": 27.1, "LC-ωPBE-D3(BJ)": 31.3, "ωB97M-V in C-PCM": 48.7}, "energy_without_thermal_terms_by_ωB97M-V_kJ_per_mol": -30.0, "centre": "Si2", "centre's_charge": 1.98, "centre's_neighbours": [{"atoms": "Si2–N5", "group": "NH(Si)(Si), which leaves", "length_ang": 1.812, "bond_order": 0.61, "charge": -1.21, "hydrogen_bonds_accepted": 0}, {"atoms": "Si2–F1", "group": "F", "length_ang": 1.704, "bond_order": 0.49, "charge": -0.61, "hydrogen_bonds_accepted": 1, "angle_from_the_leaving_atom": 88}, {"atoms": "Si2–F3", "group": "F", "length_ang": 1.624, "bond_order": 0.63, "charge": -0.58, "hydrogen_bonds_accepted": 0, "angle_from_the_leaving_atom": 122}, {"atoms": "Si2–F4", "group": "F", "length_ang": 1.698, "bond_order": 0.49, "charge": -0.59, "hydrogen_bonds_accepted": 1, "angle_from_the_leaving_atom": 91}, {"atoms": "Si2–O12", "group": "O(P)", "length_ang": 1.662, "bond_order": 0.67, "charge": -0.96, "hydrogen_bonds_accepted": 0, "angle_from_the_leaving_atom": 119}], "other_changing_bonds": [{"atoms": "N5–H28", "length_ang": 1.251, "bond_order": 0.47}, {"atoms": "O13–H28", "length_ang": 1.281, "bond_order": 0.36}]}, {"point": "intermediate 2", "what": "an adduct", "molecules": "Si₃H₉PNO₄F₃ + 6 H₂O", "free_energy_at_25_C_kJ_per_mol": {"ωB97M-V": 11.6, "PBE0-D3(BJ)": 16.0, "r²SCAN-D4": 10.7, "LC-ωPBE-D3(BJ)": 6.7, "ωB97M-V in C-PCM": 21.8}, "energy_without_thermal_terms_by_ωB97M-V_kJ_per_mol": -53.5, "centre": "Si2", "centre's_charge": 2.0, "centre's_neighbours": [{"atoms": "Si2–N5", "group": "NH(Si)(Si), which leaves", "length_ang": 1.953, "bond_order": 0.46, "charge": -1.12, "hydrogen_bonds_accepted": 0}, {"atoms": "Si2–F1", "group": "F", "length_ang": 1.629, "bond_order": 0.6, "charge": -0.58, "hydrogen_bonds_accepted": 0, "angle_from_the_leaving_atom": 87}, {"atoms": "Si2–F3", "group": "F", "length_ang": 1.659, "bond_order": 0.57, "charge": -0.61, "hydrogen_bonds_accepted": 0, "angle_from_the_leaving_atom": 177}, {"atoms": "Si2–F4", "group": "F", "length_ang": 1.627, "bond_order": 0.6, "charge": -0.57, "hydrogen_bonds_accepted": 0, "angle_from_the_leaving_atom": 88}, {"atoms": "Si2–O10", "group": "O(P)", "length_ang": 1.657, "bond_order": 0.65, "charge": -0.98, "hydrogen_bonds_accepted": 0, "angle_from_the_leaving_atom": 88}]}, {"point": "saddle 3", "what": "Between the two ends of its descents, Si2–N5 breaks.", "unstable_mode_per_cm": "198i", "that_mode_mostly_changes": ["Si2–N5"], "free_energy_at_25_C_kJ_per_mol": {"ωB97M-V": 31.3, "PBE0-D3(BJ)": 34.5, "r²SCAN-D4": 27.5, "LC-ωPBE-D3(BJ)": 30.4, "ωB97M-V in C-PCM": 50.8}, "energy_without_thermal_terms_by_ωB97M-V_kJ_per_mol": -37.0, "centre": "Si2", "centre's_charge": 2.06, "centre's_neighbours": [{"atoms": "Si2–N5", "group": "NH(Si)(Si), which leaves", "length_ang": 2.435, "bond_order": 0.21, "charge": -1.15, "hydrogen_bonds_accepted": 0}, {"atoms": "Si2–F1", "group": "F", "length_ang": 1.596, "bond_order": 0.65, "charge": -0.56, "hydrogen_bonds_accepted": 0, "angle_from_the_leaving_atom": 79}, {"atoms": "Si2–F3", "group": "F", "length_ang": 1.599, "bond_order": 0.64, "charge": -0.56, "hydrogen_bonds_accepted": 0, "angle_from_the_leaving_atom": 80}, {"atoms": "Si2–F4", "group": "F", "length_ang": 1.617, "bond_order": 0.62, "charge": -0.59, "hydrogen_bonds_accepted": 0, "angle_from_the_leaving_atom": 175}, {"atoms": "Si2–O10", "group": "O(P)", "length_ang": 1.61, "bond_order": 0.73, "charge": -0.98, "hydrogen_bonds_accepted": 0, "angle_from_the_leaving_atom": 82}]}, {"point": "the products' complex", "molecules": "SiH₃PO₅F₃⁻ + Si₂H₇N + H₃O⁺ + 4 H₂O", "free_energy_at_25_C_kJ_per_mol": {"ωB97M-V": -7.6, "PBE0-D3(BJ)": -8.0, "r²SCAN-D4": -17.4, "LC-ωPBE-D3(BJ)": -10.5, "ωB97M-V in C-PCM": 14.4}, "energy_without_thermal_terms_by_ωB97M-V_kJ_per_mol": -78.7, "centre": "Si2", "centre's_charge": 2.01, "centre's_neighbours": [{"atoms": "Si2–N5", "group": "NH(Si)(Si), which leaves", "length_ang": 3.971, "bond_order": 0, "charge": -1.18, "hydrogen_bonds_accepted": 1}, {"atoms": "Si2–F1", "group": "F", "length_ang": 1.627, "bond_order": 0.61, "charge": -0.59, "hydrogen_bonds_accepted": 0}, {"atoms": "Si2–F3", "group": "F", "length_ang": 1.699, "bond_order": 0.5, "charge": -0.6, "hydrogen_bonds_accepted": 1}, {"atoms": "Si2–F4", "group": "F", "length_ang": 1.731, "bond_order": 0.47, "charge": -0.6, "hydrogen_bonds_accepted": 1}, {"atoms": "Si2–O11", "group": "O(P)", "length_ang": 1.676, "bond_order": 0.62, "charge": -0.97, "hydrogen_bonds_accepted": 0}, {"atoms": "Si2–O14", "group": "OH", "length_ang": 1.654, "bond_order": 0.73, "charge": -0.89, "hydrogen_bonds_accepted": 1}]}], "barrier": {"at_25_C_kJ_per_mol": {"ωB97M-V": 36.7, "PBE0-D3(BJ)": 38.3, "r²SCAN-D4": 33.2, "LC-ωPBE-D3(BJ)": 32.4, "ωB97M-V in C-PCM": 50.8}, "range_over_the_methods_kJ_per_mol": 18.4, "that_range_as_percent_of_ωB97M-V's_barrier": 50, "by_ωB97M-V_it_runs": "from the separate reactants to saddle 2", "its_parts_by_ωB97M-V_kJ_per_mol": {"energy_in_a_vacuum": -33.9, "the_continuum": 3.9, "zero_point_energy": 3.7, "thermal_enthalpy": -2.3, "minus_T_times_entropy": 65.3}, "the_same_rise_by_the_structures'_B3LYP-D4_kJ_per_mol": 30.7}, "rates": [{"celsius": 25, "barrier_by_ωB97M-V_kJ_per_mol": 36.7, "log10_of_the_rate_per_second_with_1_mol_per_L_of_etchant": {"ωB97M-V": 6.4, "PBE0-D3(BJ)": 6.1, "r²SCAN-D4": 7.0, "LC-ωPBE-D3(BJ)": 7.1, "ωB97M-V in C-PCM": 3.9}, "log10_of_the_dilute_rate_constant_from_the_separate_reactants_by_ωB97M-V_L_per_mol_s": 6.4}, {"celsius": 80, "barrier_by_ωB97M-V_kJ_per_mol": 48.7, "log10_of_the_rate_per_second_with_1_mol_per_L_of_etchant": {"ωB97M-V": 5.7, "PBE0-D3(BJ)": 5.6, "r²SCAN-D4": 6.3, "LC-ωPBE-D3(BJ)": 6.5, "ωB97M-V in C-PCM": 3.7}}, {"celsius": 160, "barrier_by_ωB97M-V_kJ_per_mol": 66.0, "log10_of_the_rate_per_second_with_1_mol_per_L_of_etchant": {"ωB97M-V": 5.0, "PBE0-D3(BJ)": 5.1, "r²SCAN-D4": 5.7, "LC-ωPBE-D3(BJ)": 5.6, "ωB97M-V in C-PCM": 3.4}}], "other_minima": [{"point": "intermediate 3", "what": "an adduct", "molecules": "Si₃H₈NOF₃ + H₃PO₄ + 5 H₂O", "free_energy_at_25_C_kJ_per_mol": {"ωB97M-V": 12.6, "PBE0-D3(BJ)": 15.8, "r²SCAN-D4": 10.2, "LC-ωPBE-D3(BJ)": 10.8, "ωB97M-V in C-PCM": 25.6}, "energy_without_thermal_terms_by_ωB97M-V_kJ_per_mol": -67.2, "centre": "Si2", "centre's_charge": 1.99, "centre's_neighbours": [{"atoms": "Si2–N5", "group": "NH(Si)(Si), which leaves", "length_ang": 2.021, "bond_order": 0.41, "charge": -1.1, "hydrogen_bonds_accepted": 0}, {"atoms": "Si2–F1", "group": "F", "length_ang": 1.66, "bond_order": 0.56, "charge": -0.62, "hydrogen_bonds_accepted": 0, "angle_from_the_leaving_atom": 174}, {"atoms": "Si2–F3", "group": "F", "length_ang": 1.64, "bond_order": 0.57, "charge": -0.57, "hydrogen_bonds_accepted": 1, "angle_from_the_leaving_atom": 86}, {"atoms": "Si2–F4", "group": "F", "length_ang": 1.63, "bond_order": 0.59, "charge": -0.58, "hydrogen_bonds_accepted": 0, "angle_from_the_leaving_atom": 85}, {"atoms": "Si2–O14", "group": "OH", "length_ang": 1.632, "bond_order": 0.77, "charge": -0.9, "hydrogen_bonds_accepted": 1, "angle_from_the_leaving_atom": 93}]}], "ways_into_side_wells": [{"from": "intermediate 1", "to": "an adduct", "point": "saddle 4", "what": "Between the two ends of its descents, Si2–O14 forms.", "unstable_mode_per_cm": "62i", "that_mode_mostly_changes": ["Si2–O14"], "free_energy_at_25_C_kJ_per_mol": {"ωB97M-V": 32.5, "PBE0-D3(BJ)": 41.7, "r²SCAN-D4": 31.8, "LC-ωPBE-D3(BJ)": 34.8, "ωB97M-V in C-PCM": 49.8}, "energy_without_thermal_terms_by_ωB97M-V_kJ_per_mol": -48.7, "centre": "Si2", "centre's_charge": 1.93, "centre's_neighbours": [{"atoms": "Si2–N5", "group": "N(Si)(Si), which leaves", "length_ang": 1.748, "bond_order": 0.68, "charge": -1.34, "hydrogen_bonds_accepted": 0}, {"atoms": "Si2–F1", "group": "F", "length_ang": 1.659, "bond_order": 0.57, "charge": -0.61, "hydrogen_bonds_accepted": 0, "angle_from_the_leaving_atom": 106}, {"atoms": "Si2–F3", "group": "F", "length_ang": 1.673, "bond_order": 0.54, "charge": -0.61, "hydrogen_bonds_accepted": 0, "angle_from_the_leaving_atom": 98}, {"atoms": "Si2–F4", "group": "F", "length_ang": 1.706, "bond_order": 0.49, "charge": -0.58, "hydrogen_bonds_accepted": 1, "angle_from_the_leaving_atom": 97}, {"atoms": "Si2–O12", "group": "O(P)", "length_ang": 1.743, "bond_order": 0.54, "charge": -0.96, "hydrogen_bonds_accepted": 0, "angle_from_the_leaving_atom": 104}, {"atoms": "Si2–O14", "group": "OH₂", "length_ang": 2.645, "bond_order": 0.12, "charge": -0.72, "hydrogen_bonds_accepted": 1, "angle_from_the_leaving_atom": 178}]}, {"from": "an adduct", "to": "an adduct", "point": "saddle 5", "what": "Between the two ends of its descents, H29 moves from O13 to O18 and H38 moves from O18 to N5.", "unstable_mode_per_cm": "400i", "that_mode_mostly_changes": ["O13–H29", "N5–H38", "O18–H29"], "free_energy_at_25_C_kJ_per_mol": {"ωB97M-V": 40.2, "PBE0-D3(BJ)": 46.2, "r²SCAN-D4": 32.3, "LC-ωPBE-D3(BJ)": 36.7, "ωB97M-V in C-PCM": 64.5}, "energy_without_thermal_terms_by_ωB97M-V_kJ_per_mol": -38.1, "centre": "Si2", "centre's_charge": 1.89, "centre's_neighbours": [{"atoms": "Si2–N5", "group": "N(Si)(Si), which leaves", "length_ang": 1.858, "bond_order": 0.57, "charge": -1.26, "hydrogen_bonds_accepted": 1}, {"atoms": "Si2–F1", "group": "F", "length_ang": 1.683, "bond_order": 0.51, "charge": -0.62, "hydrogen_bonds_accepted": 0, "angle_from_the_leaving_atom": 95}, {"atoms": "Si2–F3", "group": "F", "length_ang": 1.697, "bond_order": 0.5, "charge": -0.62, "hydrogen_bonds_accepted": 0, "angle_from_the_leaving_atom": 92}, {"atoms": "Si2–F4", "group": "F", "length_ang": 1.706, "bond_order": 0.49, "charge": -0.6, "hydrogen_bonds_accepted": 1, "angle_from_the_leaving_atom": 95}, {"atoms": "Si2–O12", "group": "O(P)", "length_ang": 1.777, "bond_order": 0.51, "charge": -0.98, "hydrogen_bonds_accepted": 0, "angle_from_the_leaving_atom": 91}, {"atoms": "Si2–O14", "group": "OH₂", "length_ang": 1.91, "bond_order": 0.41, "charge": -0.68, "hydrogen_bonds_accepted": 0, "angle_from_the_leaving_atom": 178}], "other_changing_bonds": [{"atoms": "N5–H38", "length_ang": 1.539, "bond_order": 0.24}, {"atoms": "O13–H29", "length_ang": 1.308, "bond_order": 0.33}, {"atoms": "O18–H29", "length_ang": 1.128, "bond_order": 0.5}, {"atoms": "O18–H38", "length_ang": 1.08, "bond_order": 0.58}]}, {"from": "an adduct", "to": "intermediate 3", "point": "saddle 6", "what": "Between the two ends of its descents, Si2–O11 breaks and H27 moves from O18 to O11.", "unstable_mode_per_cm": "127i", "that_mode_mostly_changes": ["O18–H27", "O11–H27"], "free_energy_at_25_C_kJ_per_mol": {"ωB97M-V": 36.2, "PBE0-D3(BJ)": 48.3, "r²SCAN-D4": 34.9, "LC-ωPBE-D3(BJ)": 36.6, "ωB97M-V in C-PCM": 53.8}, "energy_without_thermal_terms_by_ωB97M-V_kJ_per_mol": -45.8, "centre": "Si2", "centre's_charge": 1.93, "centre's_neighbours": [{"atoms": "Si2–N5", "group": "NH(Si)(Si), which leaves", "length_ang": 1.962, "bond_order": 0.46, "charge": -1.09, "hydrogen_bonds_accepted": 0}, {"atoms": "Si2–F1", "group": "F", "length_ang": 1.677, "bond_order": 0.54, "charge": -0.6, "hydrogen_bonds_accepted": 1, "angle_from_the_leaving_atom": 171}, {"atoms": "Si2–F3", "group": "F", "length_ang": 1.676, "bond_order": 0.53, "charge": -0.6, "hydrogen_bonds_accepted": 0, "angle_from_the_leaving_atom": 87}, {"atoms": "Si2–F4", "group": "F", "length_ang": 1.656, "bond_order": 0.55, "charge": -0.61, "hydrogen_bonds_accepted": 0, "angle_from_the_leaving_atom": 92}, {"atoms": "Si2–O11", "group": "OH(P)", "length_ang": 2.237, "bond_order": 0.22, "charge": -0.86, "hydrogen_bonds_accepted": 0, "angle_from_the_leaving_atom": 85}, {"atoms": "Si2–O14", "group": "OH", "length_ang": 1.682, "bond_order": 0.68, "charge": -0.89, "hydrogen_bonds_accepted": 1, "angle_from_the_leaving_atom": 93}], "other_changing_bonds": [{"atoms": "O11–H27", "length_ang": 1.114, "bond_order": 0.52}, {"atoms": "O18–H27", "length_ang": 1.332, "bond_order": 0.31}]}, {"from": "an adduct", "to": "an adduct", "point": "saddle 7", "what": "Between the two ends of its descents, Si2–O12 breaks.", "unstable_mode_per_cm": "39i", "that_mode_mostly_changes": ["Si2–O12"], "free_energy_at_25_C_kJ_per_mol": {"ωB97M-V": 49.8, "PBE0-D3(BJ)": 57.8, "r²SCAN-D4": 46.2, "LC-ωPBE-D3(BJ)": 52.0, "ωB97M-V in C-PCM": 72.6}, "energy_without_thermal_terms_by_ωB97M-V_kJ_per_mol": -37.9, "centre": "Si2", "centre's_charge": 1.94, "centre's_neighbours": [{"atoms": "Si2–N5", "group": "N(Si)(Si), which leaves", "length_ang": 1.757, "bond_order": 0.71, "charge": -1.32, "hydrogen_bonds_accepted": 0}, {"atoms": "Si2–F1", "group": "F", "length_ang": 1.636, "bond_order": 0.58, "charge": -0.61, "hydrogen_bonds_accepted": 0, "angle_from_the_leaving_atom": 105}, {"atoms": "Si2–F3", "group": "F", "length_ang": 1.699, "bond_order": 0.49, "charge": -0.58, "hydrogen_bonds_accepted": 1, "angle_from_the_leaving_atom": 92}, {"atoms": "Si2–F4", "group": "F", "length_ang": 1.67, "bond_order": 0.53, "charge": -0.6, "hydrogen_bonds_accepted": 0, "angle_from_the_leaving_atom": 93}, {"atoms": "Si2–O12", "group": "O(P)", "length_ang": 2.627, "bond_order": 0.1, "charge": -0.99, "hydrogen_bonds_accepted": 1, "angle_from_the_leaving_atom": 81}, {"atoms": "Si2–O14", "group": "OH₂", "length_ang": 1.79, "bond_order": 0.51, "charge": -0.69, "hydrogen_bonds_accepted": 0, "angle_from_the_leaving_atom": 158}]}, {"from": "an adduct", "to": "an adduct", "point": "saddle 8", "what": "Between the two ends of its descents, H31 moves from O14 to O17.", "unstable_mode_per_cm": "282i", "that_mode_mostly_changes": ["O17–H31", "O14–H31"], "free_energy_at_25_C_kJ_per_mol": {"ωB97M-V": 19.1, "PBE0-D3(BJ)": 20.2, "r²SCAN-D4": 12.9, "LC-ωPBE-D3(BJ)": 18.2, "ωB97M-V in C-PCM": 41.2}, "energy_without_thermal_terms_by_ωB97M-V_kJ_per_mol": -54.6, "centre": "Si2", "centre's_charge": 1.97, "centre's_neighbours": [{"atoms": "Si2–N5", "group": "N(Si)(Si), which leaves", "length_ang": 1.73, "bond_order": 0.74, "charge": -1.34, "hydrogen_bonds_accepted": 0}, {"atoms": "Si2–F1", "group": "F", "length_ang": 1.634, "bond_order": 0.61, "charge": -0.59, "hydrogen_bonds_accepted": 0, "angle_from_the_leaving_atom": 121}, {"atoms": "Si2–F3", "group": "F", "length_ang": 1.694, "bond_order": 0.5, "charge": -0.63, "hydrogen_bonds_accepted": 0, "angle_from_the_leaving_atom": 93}, {"atoms": "Si2–F4", "group": "F", "length_ang": 1.716, "bond_order": 0.48, "charge": -0.61, "hydrogen_bonds_accepted": 1, "angle_from_the_leaving_atom": 93}, {"atoms": "Si2–O14", "group": "OH₂", "length_ang": 1.723, "bond_order": 0.58, "charge": -0.74, "hydrogen_bonds_accepted": 0, "angle_from_the_leaving_atom": 122}], "other_changing_bonds": [{"atoms": "O14–H31", "length_ang": 1.149, "bond_order": 0.47}, {"atoms": "O17–H31", "length_ang": 1.277, "bond_order": 0.36}]}], "net_reaction": {"about": "That bond's reaction with the neutral reagent, between separate molecules in the continuum with no explicit water, each at 1 mol/L but for water, which is pure. Against eight measured equilibria, ωB97M-V's net reactions are 28 kJ/mol (109%) too favourable for the four in which HF replaces a borate's OH, and 6 (47%) off on average for the rest.", "smiles": "F[Si](F)(F)N([SiH3])[SiH3] + O=P(O)(O)O >> O=P(O)(O)O[Si](F)(F)F + [SiH3]N[SiH3]", "free_energy_at_25_C_kJ_per_mol": {"ωB97M-V": -13.8, "PBE0-D3(BJ)": -12.5, "r²SCAN-D4": -17.3, "LC-ωPBE-D3(BJ)": -10.6, "CCSD(T)": -16.5, "ωB97M-V in C-PCM": -17.0}, "energy_without_thermal_terms_by_ωB97M-V_kJ_per_mol": -10.4}, "other_saddles_or_held_points": {"about": "These are the structures' own B3LYP-D4 energies, with no thermal terms, above the reactants' complex. None is on the paths above.", "list": [{"between": ["an adduct", "an adduct"], "is_a_saddle": true, "energy_kJ_per_mol": -40.5, "changing_bonds_ang": ["O–H 1.21", "O–H 1.21"]}, {"between": ["the products' complex", "an adduct"], "is_a_saddle": true, "energy_kJ_per_mol": -25.8, "changing_bonds_ang": ["Si–N 2.91"]}, {"between": ["intermediate 3", "an adduct"], "is_a_saddle": true, "energy_kJ_per_mol": 12.4, "changing_bonds_ang": ["N–H 1.28", "O–H 1.23"]}]}, "starts_in_the_search": 8589, "series": ["Si–N(SiH₃)₂, with NH₂ or F on the centre, in which what changes is the number of F groups on the centre", "SiF₃ bound to N, in which what changes is the group that leaves", "SiF₃ bound to SiH₃ through a bridge, in which what changes is the bridge", "SiF₃–N(SiH₃)₂ with each etchant"], "structures_ang": {"the separate cluster": ["F -1.927 -1.935 0.408", "Si -1.650 -0.385 0.175", "F -2.467 0.034 -1.125", "F -2.358 0.335 1.406", "N -0.030 0.000 -0.006", "Si 1.137 -0.373 1.275", "Si 0.601 0.782 -1.466", "H 1.771 0.876 1.752", "H 2.174 -1.291 0.753", "H 0.373 -1.018 2.368", "H 2.046 0.982 -1.212", "H 0.401 -0.089 -2.646", "H -0.073 2.082 -1.682"], "the reactants' complex": ["F -4.004 0.229 -1.294", "Si -2.551 0.414 -0.621", "F -1.634 -0.252 -1.741", "F -2.359 1.992 -0.642", "N -2.636 -0.306 0.898", "Si -3.570 -1.788 1.131", "Si -1.904 0.349 2.368", "O 0.644 2.997 -0.615", "P 1.027 1.694 0.162", "O 2.300 1.059 -0.535", "O 1.540 2.249 1.523", "O -0.082 0.702 0.264", "O 1.699 0.145 -2.890", "O 0.810 -2.320 -2.384", "O 2.258 0.423 3.170", "O 3.131 -1.142 1.106", "O 0.538 -1.973 0.294", "O 0.126 2.414 -3.080", "H -2.883 -2.592 2.168", "H -3.604 -2.527 -0.152", "H -4.952 -1.496 1.576", "H -2.905 0.065 3.433", "H -1.725 1.810 2.273", "H -0.659 -0.342 2.756", "H 0.380 2.824 -1.588", "H 2.117 0.674 -1.461", "H 1.795 1.535 2.219", "H 2.434 0.082 -3.520", "H 1.346 -0.785 -2.777", "H 0.670 -2.252 -1.401", "H -0.064 -2.513 -2.754", "H 1.482 -0.001 3.570", "H 2.622 -0.244 2.536", "H 3.086 -0.421 0.445", "H 4.024 -1.512 1.040", "H 1.462 -1.928 0.613", "H 0.256 -1.029 0.310", "H 0.594 1.547 -3.142", "H -0.807 2.220 -3.258"], "saddle 1": ["F 0.612 -4.343 -0.670", "Si 0.705 -2.727 -0.802", "F 1.308 -2.603 -2.273", "F -0.865 -2.416 -0.784", "N 1.678 -2.275 0.501", "Si 2.897 -1.005 0.442", "Si 1.560 -3.157 2.023", "O -0.553 0.325 0.851", "P -0.274 0.678 -0.649", "O -1.644 0.772 -1.388", "O 0.271 2.142 -0.741", "O 0.685 -0.324 -1.215", "O -3.470 -0.875 -0.753", "O 2.629 2.529 -1.573", "O 2.339 0.444 -3.268", "O -1.496 4.004 0.470", "O -4.503 0.437 1.363", "O -2.252 1.919 2.002", "H 2.421 0.298 0.950", "H 3.463 -0.878 -0.915", "H 3.971 -1.471 1.359", "H 2.529 -4.277 2.089", "H 0.183 -3.683 2.164", "H 1.850 -2.202 3.117", "H -1.209 0.928 1.340", "H -2.367 0.075 -1.138", "H 1.258 2.291 -1.032", "H -3.879 -0.477 0.063", "H -3.042 -1.695 -0.462", "H 2.696 1.796 -2.241", "H 3.305 2.336 -0.905", "H 3.081 -0.176 -3.326", "H 1.731 0.053 -2.598", "H -2.153 4.298 -0.180", "H -0.842 3.488 -0.047", "H -4.734 -0.104 2.134", "H -3.747 0.997 1.657", "H -2.075 2.118 2.935", "H -2.069 2.760 1.499"], "intermediate 1": ["F -1.097 2.296 -0.835", "Si -1.432 0.687 -0.396", "F -2.347 0.532 -1.745", "F -1.761 -0.976 -0.058", "N -2.078 1.169 1.141", "Si -2.622 -0.050 2.273", "Si -2.157 2.874 1.530", "O 1.794 1.712 -1.897", "P 1.619 0.878 -0.596", "O 2.603 -0.251 -0.456", "O 1.749 1.954 0.523", "O 0.191 0.253 -0.569", "O 1.664 -2.488 -1.362", "O 0.047 -1.822 -3.323", "O 1.496 1.064 2.905", "O 2.056 -1.457 2.034", "O 0.140 -2.847 0.613", "O 0.755 0.758 -4.013", "H -1.541 -0.990 2.657", "H -3.787 -0.825 1.780", "H -3.052 0.649 3.510", "H -3.002 3.641 0.583", "H -0.822 3.512 1.615", "H -2.786 2.995 2.870", "H 1.374 1.321 -2.758", "H 1.011 -2.714 -0.570", "H 1.637 1.618 1.491", "H 1.076 -2.259 -2.150", "H 2.110 -1.618 -1.069", "H 0.034 -2.441 -4.072", "H -0.860 -1.829 -2.972", "H 1.643 0.097 2.751", "H 0.585 1.145 3.228", "H 2.434 -1.110 1.194", "H 2.770 -1.949 2.467", "H 0.724 -2.413 1.281", "H -0.576 -2.200 0.442", "H 0.459 -0.163 -3.814", "H -0.053 1.246 -4.235"], "saddle 2": ["F -1.340 1.741 1.402", "Si 0.327 1.624 1.073", "F 0.551 3.073 1.772", "F 2.003 1.509 0.823", "N 0.341 0.085 2.028", "Si -0.506 0.226 3.625", "Si 1.884 -0.858 2.089", "O -0.225 1.552 -3.033", "P -0.983 1.320 -1.701", "O -2.013 2.492 -1.691", "O -1.597 -0.036 -1.546", "O 0.087 1.565 -0.571", "O -1.263 -1.386 0.733", "O -0.004 -2.088 -2.565", "O 0.075 -3.481 -0.200", "O 3.427 0.696 -1.461", "O 1.675 -0.044 -3.409", "O -3.754 2.417 0.205", "H -1.907 -0.207 3.472", "H 0.218 -0.677 4.547", "H -0.407 1.617 4.106", "H 1.525 -2.132 2.752", "H 2.337 -1.134 0.715", "H 2.889 -0.142 2.898", "H 0.587 0.907 -3.215", "H -2.751 2.448 -0.986", "H -1.465 -0.906 -0.117", "H -0.442 -0.651 1.387", "H -0.799 -2.230 0.453", "H -0.422 -2.535 -3.316", "H -0.654 -1.409 -2.267", "H 0.098 -3.117 -1.119", "H -0.435 -4.303 -0.262", "H 3.979 -0.030 -1.133", "H 2.916 0.988 -0.682", "H 2.336 0.162 -2.698", "H 1.232 -0.881 -3.137", "H -3.130 2.138 0.901", "H -4.390 1.688 0.127"], "intermediate 2": ["F 2.564 0.147 1.503", "Si 1.246 -0.497 0.793", "F 2.142 -0.949 -0.529", "F 0.829 -2.041 1.090", "N 0.253 -0.005 2.400", "Si 0.525 1.711 2.921", "Si 0.387 -1.188 3.769", "O 0.080 0.232 -2.586", "P 0.113 1.208 -1.458", "O 0.207 0.469 -0.062", "O 1.271 2.244 -1.510", "O -1.152 2.104 -1.337", "O -0.755 -2.315 -2.068", "O -3.394 0.915 -1.480", "O 3.519 1.489 -2.411", "O 2.376 -0.419 -3.944", "O -2.826 -1.561 -0.523", "O -2.473 -0.194 1.827", "H -0.729 2.161 3.559", "H 0.849 2.532 1.742", "H 1.634 1.698 3.897", "H 0.015 -0.454 4.999", "H -0.555 -2.293 3.520", "H 1.789 -1.641 3.846", "H 1.516 -0.267 -3.484", "H -0.041 -2.774 -1.601", "H -2.827 0.683 1.614", "H -0.394 -1.420 -2.279", "H 3.250 0.728 -2.994", "H -3.259 -0.011 -1.145", "H -2.066 1.621 -1.381", "H 4.065 1.100 -1.710", "H -4.043 1.315 -0.880", "H -0.763 -0.055 2.113", "H 2.618 -1.334 -3.736", "H -2.061 -1.909 -1.057", "H -3.516 -2.240 -0.565", "H 2.198 1.925 -1.852", "H -2.590 -0.719 0.999"], "saddle 3": ["F 0.380 -1.041 -1.993", "Si 0.189 0.356 -1.246", "F -0.554 1.505 -2.074", "F 1.699 0.904 -1.427", "N -2.089 -0.504 -1.195", "Si -2.805 -0.475 -2.809", "Si -2.988 0.254 0.127", "O 1.947 1.312 1.630", "P 0.613 0.647 1.812", "O -0.015 0.336 0.351", "O -0.446 1.625 2.445", "O 0.577 -0.644 2.579", "O -1.300 -3.197 -0.216", "O 0.814 -2.800 1.295", "O 2.826 -2.403 -0.206", "O 1.921 3.709 0.325", "O 4.013 -0.173 0.705", "O -0.699 3.803 1.046", "H -3.434 0.853 -2.986", "H -1.762 -0.690 -3.836", "H -3.840 -1.530 -2.938", "H -2.635 -0.417 1.393", "H -4.447 0.100 -0.113", "H -2.678 1.698 0.166", "H 2.030 2.853 0.810", "H -1.098 -3.800 -0.950", "H -1.248 3.593 0.274", "H -2.019 -3.628 0.274", "H 3.473 -3.121 -0.126", "H -0.002 -2.948 0.718", "H 0.689 -1.921 1.833", "H 3.296 -1.580 0.110", "H 1.632 -2.660 0.674", "H -1.847 -1.472 -0.921", "H 2.458 4.351 0.812", "H 3.273 0.397 1.039", "H 4.419 0.337 -0.012", "H -0.574 2.494 1.930", "H 0.229 3.880 0.699"], "the products' complex": ["F -0.136 -2.227 -2.773", "Si -0.423 -1.139 -1.599", "F 1.168 -1.336 -1.039", "F -2.021 -0.945 -2.236", "N 2.367 1.496 -0.578", "Si 2.366 3.219 -0.329", "Si 3.720 0.549 -1.137", "O -0.772 -0.168 1.686", "P -1.231 -1.629 1.342", "O -0.253 -2.637 2.027", "O -1.074 -1.803 -0.204", "O -2.623 -1.872 1.792", "O -3.721 0.612 -0.975", "O -0.126 0.480 -1.755", "O -4.836 -0.892 0.696", "O 2.048 -2.962 0.934", "O 1.672 0.391 1.941", "O -2.101 1.956 0.457", "H 1.114 3.589 0.374", "H 3.541 3.576 0.501", "H 2.437 3.998 -1.595", "H 3.538 0.113 -2.544", "H 3.932 -0.650 -0.291", "H 4.929 1.406 -1.047", "H 1.469 1.153 -0.957", "H 0.685 -2.748 1.628", "H -3.134 0.023 -1.519", "H -4.235 -0.019 -0.308", "H -3.088 1.196 -0.398", "H -0.849 1.027 -2.093", "H 0.248 0.028 1.780", "H -4.039 -1.314 1.123", "H -5.334 -1.616 0.284", "H 2.803 -2.613 1.433", "H 1.943 -2.367 0.162", "H 2.194 -0.419 2.058", "H 1.974 0.776 1.076", "H -2.546 2.498 1.127", "H -1.605 1.269 0.958"], "intermediate 3": ["F 4.144 -1.833 -0.669", "Si 2.681 -1.314 -1.259", "F 3.062 0.245 -0.919", "F 3.039 -1.858 -2.753", "N 1.014 -0.555 -2.112", "Si 0.141 -1.736 -3.174", "Si 1.270 1.049 -2.919", "O -0.848 -2.256 -0.081", "P -1.456 -1.081 0.604", "O -3.010 -1.182 0.633", "O -1.037 0.221 -0.183", "O -1.011 -0.893 2.098", "O 2.033 1.626 1.468", "O 1.824 -2.192 -0.183", "O -4.263 0.807 1.653", "O -2.103 1.462 3.201", "O 1.503 -0.879 2.371", "O -0.635 2.401 1.132", "H 0.389 -3.107 -2.693", "H 0.682 -1.543 -4.535", "H -1.294 -1.392 -3.137", "H 0.145 1.231 -3.866", "H 1.238 2.095 -1.881", "H 2.548 1.003 -3.651", "H 0.371 -0.326 -1.330", "H -3.525 -0.378 1.019", "H -0.921 1.097 0.325", "H 1.131 1.983 1.315", "H 1.749 0.045 2.092", "H 0.831 -2.247 -0.195", "H 1.785 -1.441 1.621", "H -3.591 1.177 2.276", "H -4.423 1.505 0.998", "H -2.068 1.654 4.151", "H -1.695 0.579 3.078", "H 0.026 -0.892 2.245", "H 2.378 1.422 0.583", "H -1.165 2.278 1.958", "H -0.941 3.225 0.721"], "saddle 4": ["F 3.051 -1.133 -0.137", "Si 1.458 -0.892 -0.533", "F 1.088 -2.339 0.222", "F 1.871 0.730 -0.864", "N 1.278 -1.415 -2.192", "Si 1.025 -0.229 -3.437", "Si 1.245 -3.114 -2.546", "O -2.076 -1.515 -1.190", "P -1.572 -0.727 0.087", "O -1.646 -1.786 1.239", "O -2.471 0.448 0.293", "O -0.116 -0.269 -0.114", "O 0.644 2.515 2.124", "O 1.677 -0.029 1.957", "O -0.597 -0.770 3.385", "O -1.899 2.734 -1.004", "O -1.847 1.570 2.755", "O 0.544 2.928 -0.332", "H 0.540 -0.923 -4.656", "H 0.001 0.770 -3.040", "H 2.264 0.507 -3.798", "H 1.392 -3.302 -4.011", "H -0.042 -3.747 -2.140", "H 2.347 -3.843 -1.872", "H -1.658 -2.376 -1.369", "H -1.243 -1.480 2.119", "H -0.272 2.278 2.411", "H -0.732 -1.173 4.257", "H 0.559 2.813 0.728", "H 1.128 1.651 2.126", "H 2.529 -0.291 2.336", "H 0.992 -0.426 2.539", "H -1.081 0.093 3.387", "H -2.000 2.591 -1.958", "H -0.444 2.860 -0.641", "H -2.564 2.035 3.212", "H -2.213 1.260 1.894", "H 1.007 2.115 -0.661", "H -2.172 1.879 -0.576"], "saddle 5": ["F -2.497 0.044 1.134", "Si -1.282 1.034 0.520", "F -1.957 2.377 1.307", "F -0.231 2.086 -0.317", "N -0.097 0.724 1.917", "Si -0.351 -0.771 2.816", "Si 0.221 2.125 2.944", "O -0.520 -1.165 -2.767", "P -0.943 -1.536 -1.285", "O -0.012 -2.718 -0.813", "O -2.352 -2.013 -1.286", "O -0.603 -0.319 -0.410", "O 2.210 1.518 -1.210", "O -2.490 1.415 -0.910", "O 2.539 -2.114 -0.626", "O 2.079 -0.609 -2.869", "O -4.362 -0.292 -1.386", "O 2.256 0.254 0.865", "H -1.500 -0.683 3.751", "H -0.530 -1.923 1.913", "H 0.867 -1.006 3.637", "H 1.406 1.784 3.777", "H -0.888 2.434 3.877", "H 0.563 3.314 2.137", "H 0.447 -0.926 -2.879", "H 0.968 -2.514 -0.719", "H 2.188 0.833 -1.928", "H 3.178 -2.798 -0.374", "H 2.318 0.852 -0.090", "H 1.285 1.835 -1.110", "H -2.072 1.642 -1.756", "H -3.265 0.781 -1.106", "H 2.593 -1.410 0.053", "H 2.426 -1.255 -2.209", "H 2.952 0.541 1.481", "H -3.700 -1.036 -1.416", "H -4.717 -0.218 -2.285", "H 1.287 0.451 1.302", "H 2.587 -0.737 -3.685"], "saddle 6": ["F 2.300 0.990 0.311", "Si 1.557 0.053 -0.866", "F 1.187 1.464 -1.692", "F 2.927 -0.260 -1.741", "N 0.427 -0.874 -2.174", "Si 1.253 -2.249 -3.030", "Si -0.428 0.224 -3.349", "O -1.756 -1.420 -0.423", "P -1.629 -0.260 0.502", "O -2.912 0.637 0.409", "O -0.383 0.621 0.092", "O -1.474 -0.613 2.013", "O 1.687 1.848 2.820", "O 1.563 -1.262 0.182", "O -2.900 2.684 2.087", "O -0.017 -3.515 -0.093", "O 0.913 -0.851 2.772", "O -0.286 2.793 1.210", "H 2.197 -2.927 -2.130", "H 1.928 -1.664 -4.205", "H 0.181 -3.171 -3.462", "H -1.231 -0.700 -4.187", "H -1.328 1.132 -2.623", "H 0.561 0.902 -4.203", "H -0.358 -1.283 -1.622", "H -2.963 1.406 1.056", "H -0.327 1.623 0.576", "H 2.316 2.318 3.388", "H 2.169 1.636 1.996", "H 1.056 -2.088 0.012", "H 1.295 -1.016 1.869", "H -3.071 2.447 3.013", "H -3.512 3.412 1.887", "H -0.035 -3.965 0.765", "H -0.807 -2.930 -0.098", "H -0.493 -0.722 2.368", "H 1.207 0.058 2.998", "H 0.361 2.635 1.942", "H -1.174 2.888 1.628"], "saddle 7": ["F 3.381 -1.561 0.253", "Si 1.906 -0.993 -0.174", "F 1.020 -2.285 0.484", "F 2.379 0.522 -0.692", "N 1.646 -1.561 -1.816", "Si 2.052 -0.508 -3.143", "Si 0.929 -3.121 -2.100", "O -2.757 -0.967 -1.278", "P -1.845 -0.492 -0.049", "O -1.618 -1.807 0.827", "O -2.686 0.479 0.725", "O -0.502 -0.016 -0.551", "O 0.914 2.372 1.655", "O 1.545 -0.172 1.374", "O 0.019 -0.857 3.302", "O -2.593 3.034 -0.220", "O -1.325 1.490 2.867", "O -0.144 2.465 -0.714", "H 1.810 -1.251 -4.406", "H 1.218 0.719 -3.197", "H 3.480 -0.102 -3.140", "H 1.013 -3.420 -3.551", "H -0.509 -3.168 -1.728", "H 1.631 -4.211 -1.379", "H -2.319 -1.609 -1.865", "H -0.702 -2.153 0.758", "H 0.106 2.203 2.211", "H -0.524 -0.030 3.295", "H 0.330 2.614 0.165", "H 1.460 3.024 2.120", "H 1.445 0.825 1.414", "H 0.944 -0.563 2.112", "H -0.600 -1.554 3.034", "H -3.155 3.154 -1.001", "H -1.104 2.809 -0.580", "H -1.896 1.962 3.491", "H -1.906 1.185 2.124", "H -0.262 1.428 -0.733", "H -2.781 2.117 0.108"], "saddle 8": ["F -2.037 3.641 0.420", "Si -1.827 2.035 0.634", "F -3.485 1.852 0.927", "F -0.194 2.216 0.138", "N -1.381 1.388 2.175", "Si -2.561 0.480 3.092", "Si 0.229 1.636 2.810", "O -0.234 -0.621 -1.823", "P -0.211 -1.985 -1.022", "O 0.714 -2.976 -1.810", "O -1.583 -2.530 -0.875", "O 0.424 -1.701 0.382", "O 2.393 1.654 -0.724", "O -2.060 1.028 -0.744", "O 3.167 -2.112 -1.979", "O 1.935 0.098 -3.016", "O -3.600 -0.837 -0.787", "O 2.842 -0.756 0.340", "H -3.588 1.335 3.739", "H -3.239 -0.538 2.255", "H -1.831 -0.237 4.168", "H 1.242 0.737 2.211", "H 0.184 1.361 4.268", "H 0.668 3.041 2.631", "H 0.613 -0.334 -2.321", "H 1.690 -2.714 -1.899", "H 2.269 1.291 -1.626", "H 3.927 -2.690 -2.144", "H 2.744 0.192 0.039", "H 1.492 1.886 -0.429", "H -2.860 0.204 -0.747", "H -1.266 0.637 -1.189", "H 3.291 -1.706 -1.085", "H 2.529 -0.677 -2.884", "H 3.320 -0.738 1.183", "H -2.909 -1.567 -0.803", "H -4.063 -0.923 0.063", "H 1.370 -1.325 0.402", "H 1.884 0.255 -3.972"]}, "run_times": ["search by a learned potential (OrbMol-v2) plus a model of solvation (39 atoms): 1,391 s on 32 vCPUs (Intel Xeon).", "convergence of saddles, with the descents to their ends, by B3LYP-D4 in C-PCM water, in PySCF, 11 runs (39 atoms): 720 to 2,342 s each on 16 vCPUs (AMD EPYC, Intel Xeon).", "relaxation of the lowest candidates by B3LYP-D4 in C-PCM water, in PySCF, 6 runs (39 atoms): 440 to 1,243 s each on 16 vCPUs (AMD EPYC).", "vibrations by B3LYP-D4 in C-PCM water, in PySCF, 28 runs (39 atoms): 894 to 2,355 s each on 32 vCPUs (AMD EPYC, Intel Xeon).", "def2-TZVPD single points in PySCF, in four functionals in SMD water, and in ωB97M-V also in C-PCM and a vacuum, 15 runs (39 atoms): 822 to 1,718 s each on 16 vCPUs (AMD EPYC, Intel Xeon).", "search by a learned potential (OrbMol-v2) plus a model of solvation, 5 runs (11 to 26 atoms): 78 to 1,265 s each on 16 vCPUs (AMD EPYC, Intel Xeon).", "relaxation of the lowest candidates by B3LYP-D4 in C-PCM water, in PySCF, 4 runs (8 to 13 atoms): 53 to 437 s each on 4 vCPUs (AMD EPYC).", "vibrations by B3LYP-D4 in C-PCM water, in PySCF, 4 runs (11 to 26 atoms): 85 to 778 s each on 16 vCPUs (AMD EPYC, Intel Xeon).", "relaxation of the lowest candidates by B3LYP-D4 in C-PCM water, in PySCF, 2 runs (26 atoms): 303 to 778 s each on 8 vCPUs (AMD EPYC).", "def2-TZVPD single points in PySCF, in four functionals in SMD water, and in ωB97M-V also in C-PCM and a vacuum, 6 runs (8 to 26 atoms): 84 to 909 s each on 4 vCPUs (AMD EPYC).", "search by a learned potential (OrbMol-v2) plus a model of solvation, 2 runs (8 to 10 atoms): 133 to 161 s each on 4 vCPUs (AMD EPYC).", "vibrations by B3LYP-D4 in C-PCM water, in PySCF, 2 runs (8 to 10 atoms): 79 to 86 s each on 4 vCPUs (AMD EPYC)."]}